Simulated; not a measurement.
{"what": "The least recoil energy that knocks SiCl off a surface, as in sputtering and in the ion step of plasma atomic layer etching", "surface": "Si₀.₅Ge₀.₅(100)-(2×1), with one Cl on each dimer atom", "kick": "It's given to the group SiCl, led by its Si, along the outward normal. All its atoms get the same velocity, whereas a real collision usually hits one. Of a recoil of the Si alone, only 44% would be the motion of the group as a whole, so its threshold could be quite different.", "series": "Other records change the material, its ending, the modifier, its coverage, the kicked atoms or the angle.", "method": "Born–Oppenheimer molecular dynamics in plane-wave PAW DFT, with r²SCAN in VASP, a cutoff of 400 eV and no dipole correction. It has a shifted 2×2 mesh, Gaussian smearing of 0.08 eV, whose free energy it follows, and the PAW files Cl, Ge, H and Si.", "search": "The kicked atoms are given one common velocity, and the rest start still, at 0 K. Velocity Verlet moves them on VASP's forces, with no thermostat and a time step that keeps each move under about 0.1 Å. As bonds stretch, the electrons are solved again from spin-polarised starts, and a lower state is taken. A trial near the threshold then goes back to about where that state became the lower. The energy that it still gains is added to the outward motion of the kicked atoms and their ligands. A trial ends once the leading atom has turned back, or has come clear, with whatever it carries, by 2.5 Å more than the covalent radii's sum and at least 4 Å, or by 0.8 Å less once it's over the whole slab and pulled by under 0.2 eV/Å. One that does neither in 1.6 ps or 700 steps, or that nears the slab's next image, counts as not leaving. One that is clear counts as leaving if it has energy to spare. That is its kinetic energy along the normal, less the binding that remains and the numerical drift of the total energy, of which a hot molecule, or one with atoms that weren't kicked, is charged only its rise's share. The binding comes from the slab and the fragment calculated apart, each neutral and as it stands. Kicks are tried until one that takes it off and one that doesn't lie within 6%. That assumes that a stronger kick never does less, which can fail where the atom runs into others or can take them with it. Where that seemed likely, a weaker kick was tried too.", "limits": "This is one site and one direction, and counts only the first flight. What leaves is taken to be neutral, and the electrons stay in their lowest state that was found. Their total spin is free to change, which a real flight may be too quick for, and would then cost more. There are no vibrations, which would spread the threshold, and no spin–orbit coupling, which would lower it for a heavy open-shell atom. It isn't the ion energy at which sputtering begins, since an ion passes on only part of its energy, and that has to be turned outwards.", "check_against_measurements": "Three thresholds in r²SCAN were checked against electron-beam damage. A threshold's largest part is the energy to free an atom, which was checked by 24 elements' cohesive energies, without zero-point or spin–orbit terms. In r²SCAN those are a mean of 0.36 eV (6%) off, and the differences between elements 0.51 eV (25%), of which 94% have the right sign. The three thresholds meet the marks that were set beforehand, and those differences miss theirs, of 20%. Neither check has a surface of this sort, so it's unchecked.", "slab": "Cl₈Ge₂₈H₁₆Si₂₈, over 122 Å². The slab was cut from the bulk crystal, with 7 atomic layers and an H-capped back. The lowest 2 layers and their H are held. The alloy is one random arrangement, with each layer half Ge and every dimer Si–Ge, whereas Ge gathers at a real face. Its lattice is r²SCAN+rVV10's, from our DFT code. Its free atoms were relaxed in r²SCAN in VASP, to a largest force of 0.04 eV/Å.", "threshold_in_r²SCAN": {"eV": 7.75, "between_eV": [7.543, 7.958], "found": "as the middle of those two kicks, to within 2.7%", "the_Si_leaves_just_above_it_as": "SiCl", "ratio_to_the_frozen_removal_energy": 1.34}, "the_kicked_atoms": {"about": "In r²SCAN, before the kick. Bonds are judged by distance, up to 1.25 times the covalent radii's sum, but none is counted between a compound's cations, and only one for an H on a non-metal. Bader's charges scatter by about 0.1 e between like atoms, and divide a bond between the host's own atoms unreliably.", "kicked_mass_Da": 63.5, "depth_of_the_Si_under_the_highest_atom_Å": 2.05, "bonds_to_the_rest_Å": {"Si–Si": [2.35], "Si–Ge": [2.39, 2.46]}, "bonds_within_the_group_Å": {"Si–Cl": [2.04]}, "Bader_charges_e": {"the_kicked_Si": 0.9, "the_whole_group": 0.17, "mean_of_the_atoms_that_hold_it": {"Ge": 0.1, "Si": 0.09}}, "the_slab's_gap_on_these_k_points_eV": 1.51}, "frozen_removal_energy": {"about": "The energy to take the kicked atoms far away with every atom frozen, theirs and the slab's, as single points on the r²SCAN structure. The slab and the free atoms are each neutral, and each the lowest that a few starting spins led to. The other methods start from r²SCAN's electronic states, and only rVV10 has long-range dispersion. Nothing relaxes, so it's more than a desorption energy.", "eV": {"r²SCAN": 5.78, "r²SCAN+rVV10": 6.05, "PBEsol": 5.67, "RPBE": 4.8, "HSE06": 5.83}, "the_methods": "agree that it costs energy", "spread_eV": 1.25, "spread_%_of_r²SCAN's": 21.5, "moments_in_r²SCAN_μB": {"free SiCl": 1, "the slab that is left": 1.0}}, "trials_in_r²SCAN": [{"kick_eV": 7.543, "outcome": "the Si turned back", "after_fs": 262, "steps_calculated": 79, "highest_rise_of_the_group's_centre_Å": 3.75, "gained_by_changes_of_spin_state_eV": 0.04, "drift_of_the_total_energy_%_of_the_kick": 1.9}, {"kick_eV": 7.958, "outcome": "SiCl leaves", "after_fs": 191, "steps_calculated": 73, "highest_rise_of_the_group's_centre_Å": 4.53, "kinetic_energy_along_the_normal_eV": 0.64, "binding_that_remains_eV": 0.32, "spare_eV": 0.22, "gained_by_changes_of_spin_state_eV": 0.03, "drift_of_the_total_energy_%_of_the_kick": 1.3}, {"kick_eV": 8.396, "outcome": "SiCl leaves", "after_fs": 165, "steps_calculated": 72, "highest_rise_of_the_group's_centre_Å": 4.57, "drift_of_the_total_energy_%_of_the_kick": -0.2}], "the_slowest_flight_that_left": {"about": "In r²SCAN, after the kick of 7.958 eV. The rise, the kinetic energy and the pull are along the normal, for the centre of mass of the kicked atoms with any ligands that hung on them, less any that have broken away. Their moment is that within the PAW spheres, which hold only part of it.", "columns": ["fs", "rise_Å", "kinetic_energy_eV", "the_cell's_potential_energy_eV", "pull_back_eV_per_Å", "moment_μB"], "rows": [[12.23, 0.59, 6.79, 1.12, 3.53, 0.0], [23.89, 1.07, 4.8, 2.84, 4.37, 0.0], [37.22, 1.53, 3.12, 4.24, 2.49, 0.22], [57.04, 2.08, 2.14, 5.1, 1.15, 0.11], [74.9, 2.51, 1.71, 5.15, 0.89, 0.09], [99.19, 3.03, 1.31, 5.53, 0.7, 0.12], [125.78, 3.52, 1.01, 6.05, 0.52, 0.19], [156.07, 4.02, 0.78, 6.19, 0.38, 0.18], [190.86, 4.53, 0.64, 6.56, 0.2, 0.25]], "hardest_pull_eV_per_Å": 4.38, "at_a_rise_of_Å": 1.15, "as_SiCl_comes_clear": {"angle_from_the_normal_deg": 20, "kinetic_energy_of_its_sideways_motion_eV": 0.08, "kinetic_energy_of_its_rotation_and_vibration_eV": 0.07, "kinetic_energy_of_the_slab_eV": 0.71, "largest_move_of_an_atom_of_the_slab_Å": 1.03}}, "tests_of_the_method": {"The frozen removal energy in r²SCAN on a Γ-centred 3×3 mesh": {"eV": 5.79, "difference_eV": 0.0, "difference_%": 0.0}}, "structure": {"about": "In Å, with atoms counted from 0.", "cell": [[11.067, 0.0, 0.0], [0.0, 11.067, 0.0], [0.0, 0.0, 25.2]], "symbols": ["Si", "Si", "Ge", "Si", "Ge", "Si", "Ge", "Ge", "Ge", "Si", "Ge", "Si", "Si", "Si", "Ge", "Ge", "Si", "Ge", "Ge", "Si", "Ge", "Si", "Si", "Ge", "Si", "Ge", "Si", "Ge", "Si", "Ge", "Ge", "Si", "Ge", "Si", "Si", "Ge", "Si", "Ge", "Ge", "Si", "Ge", "Si", "Si", "Ge", "Ge", "Ge", "Si", "Si", "Si", "Ge", "Si", "Ge", "Si", "Ge", "Si", "Ge", "H", "H", "H", "H", "H", "H", "H", "H", "H", "H", "H", "H", "H", "H", "H", "H", "Cl", "Cl", "Cl", "Cl", "Cl", "Cl", "Cl", "Cl"], "positions": [[8.3, 5.533, 2.954], [0.0, 8.3, 2.954], [8.3, 0.0, 2.954], [0.0, 2.767, 2.954], [2.767, 5.533, 2.954], [5.533, 8.3, 2.954], [2.767, 0.0, 2.954], [5.533, 2.767, 2.954], [9.683, 4.15, 4.337], [1.383, 6.917, 4.337], [9.683, 9.683, 4.337], [1.383, 1.383, 4.337], [4.15, 4.15, 4.337], [6.917, 6.917, 4.337], [4.15, 9.683, 4.337], [6.917, 1.383, 4.337], [0.048, 5.514, 5.697], [2.753, 8.28, 5.735], [0.002, 0.044, 5.757], [2.724, 2.806, 5.667], [5.536, 5.533, 5.717], [8.258, 8.3, 5.681], [5.546, 11.048, 5.709], [8.331, 2.743, 5.78], [1.365, 4.125, 7.12], [4.163, 6.923, 7.209], [1.401, 9.703, 7.06], [4.114, 1.383, 6.987], [6.938, 4.165, 7.062], [9.659, 6.897, 6.987], [6.904, 9.665, 7.156], [9.715, 1.402, 7.216], [2.729, 5.492, 8.589], [5.537, 8.306, 8.631], [2.768, 11.055, 8.376], [5.537, 2.774, 8.367], [8.278, 5.54, 8.375], [11.054, 8.321, 8.365], [8.338, 11.06, 8.613], [0.035, 2.765, 8.564], [4.219, 4.099, 9.932], [6.969, 6.846, 9.847], [4.104, 9.768, 9.846], [6.834, 1.415, 9.926], [9.654, 4.227, 9.862], [1.295, 6.963, 9.918], [9.774, 9.629, 9.896], [1.434, 1.296, 9.824], [6.038, 5.096, 11.123], [8.815, 7.779, 11.086], [5.014, 0.444, 11.127], [7.759, 3.326, 11.128], [10.549, 6.035, 11.148], [2.246, 8.88, 11.09], [0.48, 10.609, 11.078], [3.271, 2.182, 11.109], [7.489, 4.716, 2.039], [9.122, 6.337, 2.039], [0.82, 9.111, 2.042], [10.248, 7.492, 2.04], [7.464, 10.232, 2.009], [9.13, 0.837, 2.006], [10.255, 1.961, 2.027], [0.814, 3.578, 2.035], [3.593, 6.368, 2.0], [1.926, 4.693, 2.019], [6.348, 9.117, 2.04], [4.722, 7.494, 2.027], [1.931, 10.231, 2.012], [3.596, 0.844, 2.008], [6.37, 3.603, 2.013], [4.704, 1.918, 2.013], [5.554, 5.623, 13.038], [8.259, 8.315, 13.113], [5.497, 11.002, 13.046], [8.271, 2.845, 13.179], [11.012, 5.539, 13.074], [2.754, 8.396, 13.142], [11.05, 0.068, 12.993], [2.718, 2.684, 13.144]], "held_atoms": [0, 1, 2, 3, 4, 5, 6, 7, 8, 9, 10, 11, 12, 13, 14, 15, 56, 57, 58, 59, 60, 61, 62, 63, 64, 65, 66, 67, 68, 69, 70, 71], "kicked_atoms": [50, 74], "direction_of_the_kick": [0, 0, 1], "moves_of_over_0.2_Å_by_the_end_of_the_trial_at_7.958_eV": {"Ge 35": [0.0, -0.14, 0.22], "Ge 40": [-0.1, -0.25, 0.23], "Si 42": [0.24, 0.19, -0.1], "Ge 43": [-0.42, -0.55, 0.21], "Ge 45": [0.19, 0.11, 0.12], "Si 47": [0.12, 0.19, 0.26], "Si 50": [0.41, -0.36, 4.54], "Ge 51": [-0.19, -0.24, 0.1], "Ge 53": [0.32, 0.23, 0.11], "Ge 55": [0.03, 0.02, 0.74], "Cl 74": [-1.1, 1.01, 4.51], "Cl 75": [-0.1, 0.07, 0.17], "Cl 76": [-0.17, 0.17, 0.12], "Cl 77": [0.04, 0.2, 0.19], "Cl 79": [-0.71, 0.74, 0.07]}}, "run_times": ["r²SCAN relaxation in VASP (80 atoms): 343 s on 32 vCPUs (AMD EPYC).", "single point in VASP (r²SCAN), 6 runs (78 to 80 atoms): 155 to 1,001 s each on 32 vCPUs (AMD EPYC, Intel Xeon).", "single points of a free atom or molecule in VASP, in several spin states (r²SCAN), 3 runs (2 atoms): 35 to 107 s each on 16 vCPUs (AMD EPYC, Intel Xeon).", "a leg of a r²SCAN trajectory in VASP, 10 runs (80 atoms): 2,029 to 4,798 s each on 32 vCPUs (AMD EPYC, Intel Xeon).", "single points in VASP (r²SCAN, r²SCAN+rVV10, PBEsol, RPBE), 2 runs (78 to 80 atoms): 172 to 525 s each on 32 vCPUs (AMD EPYC).", "single points of a free atom or molecule in VASP, in several spin states (r²SCAN, r²SCAN+rVV10, PBEsol, RPBE) (2 atoms): 90 s on 16 vCPUs (AMD EPYC).", "r²SCAN single point in VASP, with Bader's charges by critic2 (80 atoms): 169 s on 32 vCPUs (AMD EPYC).", "single points in VASP (r²SCAN, HSE06), 2 runs (78 to 80 atoms): 999 to 3,357 s each on 32 vCPUs (AMD EPYC).", "single points of a free atom or molecule in VASP, in several spin states (r²SCAN, HSE06) (2 atoms): 60 s on 16 vCPUs (AMD EPYC)."]}